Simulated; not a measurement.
{"material": "amorphous Sn₆₄Ga₂₀Si₁₆ oxide", "family": "amorphous oxide semiconductors", "design": {"base": "Sn", "second": "Si", "second_percent": 16, "third": "Ga", "third_percent": 20, "fourth": null, "fourth_percent": 0}, "nominal_atomic_percent": {"Ga": 6.9, "O": 65.52, "Si": 5.52, "Sn": 22.07}, "method": "The learned potential PET-MAD-S 1.6 cooled 6 melts of about 100 atoms (starting temperature 3200 to 3600 K) at 70 to 79 K/ps, with its pressure corrected to DFT's, to 45% of their starting temperature, and then to 300 K in a few ps. r²SCAN+rVV10 then relaxed each glass's atoms and volume at 0 K. Springs kept the hot anions from pairing. So fast a quench leaves more disorder than a real glass has, and the composition may really crystallise or unmix. VASP then calculated the cells in r²SCAN+rVV10 at one k-point, without spin. A cell counts as relaxed if no force is over 0.15 eV/Å. A learned potential proposes how the ions follow a strain or a field, and directions in which it slides are pinned. That can leave one cell's modulus a fifth too high. The moduli are Voigt's averages, an upper bound. Neighbours are counted within 1.32 times the cation's usual distance to its three nearest anions, and their means are over the cations. The mean bond length averages each kind of bond's median. The formation energy is from the elements' crystals and molecules, whose runs had their own cutoff and k-meshes, with no correction. The electrons' responses are plain r²SCAN's. ε∞ is from our DFT code, by perturbation theory on a 3×3×3 mesh, with the cells as VASP had relaxed them. The ions' part of κ is VASP's, with Born charges from a finite field at one k-point. The spectrum is VASP's, of independent electrons on a 3×3×3 mesh, with the empty bands raised by HSE06's shift. Tauc's line is fitted where α is 30,000 to 200,000 per cm, and no gap is given where it ends well below the cells' lowest transitions. The index is at 633 nm, from our DFT code's ε∞, with that spectrum's dispersion.", "check_against_measurements": {"summary": "Against measurements on dense films and bulk glasses of oxides and oxynitrides, this method's mean error, and its root-mean-square error in a change, were: density 1% low and 5% (45 cases); Young's modulus 18% low and 21% (29 cases); index 1% high and 3% (34 cases); dielectric constant κ 3% low and 37% (76 cases); Tauc gap 13% low and 23% (31 cases, and 1 with no value). Over amorphous materials of all sorts, they were 1% high and 2% for 50 bond lengths, and 1% high and 13% for 53 coordination numbers. No formation energy or thermal conductivity was compared. Those cases had ε∞ from VASP's finite field at one k-point, so the index and κ with our DFT code's ε∞ haven't been compared with measurements.", "properties": {"density": {"bar": "met", "least_change_taken_as_resolved": "12%"}, "Young's modulus": {"bar": "missed, with an error in a change of 21% (23% among films), against a bar of 11% and 64% for predicting no change", "least_change_taken_as_resolved": "26%"}, "refractive index": {"bar": "missed, with an error in a change of 4.1% among films, against a bar of 3.5% and 19% for predicting no change", "least_change_taken_as_resolved": "7%"}, "dielectric constant κ": {"bar": "missed, with an error in a change of 37% (45% among films), against a bar of 15% and 90% for predicting no change", "least_change_taken_as_resolved": "57%"}, "mean bond length": {"bar": "missed, with an error in a change of 2.7% among films, against a bar of 2% and 22% for predicting no change", "least_change_taken_as_resolved": "4%"}, "mean coordination number": {"bar": "missed, with an error in a change of 13% (15% among films), against a bar of 10% and 69% for predicting no change", "least_change_taken_as_resolved": "17%"}}}, "density_g_per_cm3": {"mean": 5.609, "standard_error": 0.044, "cells": 6}, "youngs_modulus_gpa": {"mean": 114.213, "standard_error": 1.919, "cells": 6}, "refractive_index": {"mean": 1.993, "standard_error": 0.009, "cells": 4}, "static_dielectric_constant": {"mean": 12.238, "standard_error": 0.394, "cells": 4}, "tauc_gap_ev": {"mean": 2.657, "standard_error": 0.03, "cells": 4}, "mean_coordination": {"mean": 5.324, "standard_error": 0.039, "cells": 6}, "mean_bond_length_angstrom": {"mean": 1.986, "standard_error": 0.002, "cells": 6}, "formation_energy_ev_per_atom": {"mean": -1.945, "standard_error": 0.009, "cells": 6}, "reuss_lower_bound_on_youngs_modulus_gpa": 107.501, "neighbours": {"Ga": {"O": {"number": 4.786, "median_distance_angstrom": 1.909}}, "O": {"Ga": {"number": 0.511, "median_distance_angstrom": 1.909}, "Si": {"number": 0.338, "median_distance_angstrom": 1.63}, "Sn": {"number": 1.954, "median_distance_angstrom": 2.067}}, "Si": {"O": {"number": 4.03, "median_distance_angstrom": 1.63}}, "Sn": {"O": {"number": 5.818, "median_distance_angstrom": 2.067}}}, "spectrum": {"note": "Near and below the gap it includes the defect states that so fast a quench leaves.", "photon_energy_ev": [1.7, 2.2, 2.7, 3.2, 3.7, 4.2, 4.7, 5.2, 5.7], "epsilon_2": [0.0, 0.012, 0.042, 0.16, 0.369, 0.622, 0.925, 1.154, 1.367]}, "notes_on_the_results": {"remarks": ["HSE06's highest filled and lowest empty levels at Γ, which may be a defect's, lie 2.79, 2.09, 2.17, 2.33 eV apart in the cells. It puts the six levels on each side of the gap 1.14 eV further apart, on average, than r²SCAN does.", "Tauc's line is fitted to the cells' mean r²SCAN spectrum of independent electrons, raised by that much, where α is 30,000 to 200,000 cm⁻¹. α first reaches 10,000 cm⁻¹ at 3.15 eV and 100,000 cm⁻¹ at 4.70 eV.", "The cells' own indices are 1.970, 2.003, 1.988, 2.012, and those cells' mean density is 5.640 g/cm³."]}, "run_times": ["r²SCAN response to a field in our DFT code, 4 runs (99 to 101 atoms): 27 to 36 s each on one H100."]}